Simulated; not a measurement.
{"formula": "FeO", "space_group": "P2_1/m", "property": "sound speeds, the Debye temperature, and rough estimates of the thermal conductivity", "method": {"name": "Christoffel's equation for sound, starting from the crystal as relaxed in vdW-DF-cx", "program": "VASP 6.6.1", "in_general": "The elastic constants, from strained cells in the ground state's own method, give the speeds and the Debye temperature. Cahill's model gives the conductivity of a glass, and Slack's formula a rough one for the crystal, with no scattering calculated and the anharmonicity guessed from Poisson's ratio. In our test on 51 measured crystals, with r²SCAN's elastic constants, Slack's was typically off by a factor of 2.6, either way. The ground state's own program gives the stresses. Our own scripts fit the elastic constants to them, and apply the published formulas.", "caveats": ["The ground state's runs didn't search the filling of the open d or f shell, so a state of lower energy, perhaps with a gap, may have been missed.", "Real wüstite lacks some of its Fe. This is ideal FeO, starting from the slightly rhombohedral cell that was measured at 10 K."]}, "structure": {"cell": {"a": 3.001, "b": 2.904, "c": 4.335, "beta": 96.41}, "sites": [["Fe", "2e", 0.1995, 0.25, 0.2144], ["O", "2e", 0.285, 0.25, 0.724]], "relaxed_in": "vdW-DF-cx", "starting_structure": "a measured one from the Crystallography Open Database"}, "values": {"longitudinal_sound_speed_of_a_polycrystal_in_km/s": null, "shear_sound_speed_of_a_polycrystal_in_km/s": null, "Debye_mean_of_the_sound_speeds_in_km/s": null, "highest_sound_speed_in_any_direction_in_km/s": null, "lowest_sound_speed_in_any_direction_in_km/s": null, "acoustic_impedance_of_a_polycrystal_in_MRayl": null, "Debye_temperature_from_the_elastic_constants_in_K": null, "least_lattice_thermal_conductivity_at_300_K_by_Cahill's_model_in_W/(m_K)": null, "lattice_thermal_conductivity_at_300_K_by_Slack's_formula_in_W/(m_K)": null}, "notes_on_the_results": {"notes": ["Sound, from the elastic constants by VASP's vdW-DF-cx: not settled, since a strained cell's calculation failed."]}, "run_times": {"this_calculation": ["The learned potential PET-OMat, finite-difference Hessian to precondition DFT's relaxation, 5 runs (8 atoms): 7 to 10 s each on 4 vCPUs (AMD EPYC), summing to 44 s.", "VASP, vdW-DF-cx relaxation in a fixed cell for the elastic constants, 4 runs (8 atoms, 4,048 k-points, spin-polarised, 3 steps): 89 min to 1.8 h each on 16 vCPUs, summing to 6.9 h.", "VASP, vdW-DF-cx relaxation in a fixed cell for the elastic constants, unfinished (8 atoms, 4,048 k-points, spin-polarised): 8.3 h on 16 vCPUs (AMD EPYC).", "Together these used 243 vCPU-hours."]}}